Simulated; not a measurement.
{"formula": "CaRhZnGe2", "space_group": "I-4m2", "property": "optical response and colour of a metal", "method": {"name": "r²SCAN", "program": "dft", "known_error": "In our tests on 21 metals, its reflectance near 633 nm missed the measured one by 4 percentage points in the median, but by 19 to 28 in copper, TiN and AuAl₂, and in an earlier test by 38 in VN."}, "notes": ["The spectrum is that of independent particles, without local fields or spin–orbit coupling. The free electrons' damping isn't calculated, but taken as 0.1 eV. The transitions between bands are smeared by 0.1 eV, and their lifetimes, which would smooth peaks and dips, are left out.", "A reflectance is a flat surface's at normal incidence, and the colour is that of its mirror reflection in daylight. They and ε are means over polarisations. The film is free-standing and has that mean ε, and the sunlight is AM1.5G. The sphere is far smaller than the wavelength, and a value for a range is a mean over photon energy. The dip is the lowest clear local minimum from 390 to 750 nm, and its place is only rough.", "The lowest plasmon is taken as the first energy at which ε₁ rises through zero with an ε₂ under 2, or under 5 if that zero is sharp. The strongest peak of energy loss can lie far higher. Over 8 eV ε₁ often grazes zero, so the plasmon can be many eV wide, and another zero could have counted. Its energy hasn't been tested against measurement."], "values": {"unscreened_plasma_energy_of_free_electrons_eV": 4.65, "least_unscreened_plasma_energy_over_polarisations_eV": 4.5, "polarisation_of_plasmon_and_onset": "none, as they are those of the mean ε", "lowest_plasmon_eV": 14.87, "interband_onset_eV": null, "reflectance_percent": {"450 nm": 42, "550 nm": 39, "633 nm": 35, "650 nm": 36}, "permittivity_at_633_nm": {"ε1": 2.4, "ε2": 8.3}, "dip_in_reflectance": {"wavelength_nm": 620, "reflectance_percent": 35}, "interband_ε2": {"0.5 eV": 58, "0.75 eV": 38, "1 eV": 28, "1.25 eV": 13, "1.5 eV": 11, "2 eV": 8.6, "3 eV": 14, "5 eV": 7.6}, "colour_CIELAB": {"L*": 68, "a*": -2, "b*": -4, "C*": 5}, "sunlight_absorbed_by_an_opaque_piece_percent": 44, "daylight_through_a_10_nm_film_percent": 38, "width_of_hyperbolic_range_eV": 0.0, "absorption_of_a_small_sphere_in_water_um2_per_um3": {"400 to 700 nm": 18, "700 to 1350 nm": 9.2}, "mean_interband_ε2_from_800_to_2500_nm": 27}, "structure": {"cell": {"a": 4.123, "c": 10.678}, "sites": [["Ca", "2a", 0, 0, 0], ["Rh", "2c", 0, 0.5, 0.25], ["Zn", "2d", 0, 0.5, 0.75], ["Ge", "4e", 0, 0, 0.3812]], "relaxed_in": "r²SCAN", "starting_structure": "a calculated one from the Alexandria database"}, "ground_state": {"method": "r²SCAN", "program": "dft", "energy_above_hull_meV_per_atom": 71, "magnetic_order": "none"}, "notes_on_the_results": {"notes": ["The free electrons' plasma energy is 4.65 eV (4.7 across c and 4.5 along c). The mean ε₁ first rises through zero at 1.86 eV, but with an ε₂ of 7.5 that is too damped to count as a plasmon. The lowest zero that is sharp, or has little loss, is the plasmon at 14.87 eV.", "Up to 8 eV, the mean ε₂ of the transitions between bands has a local peak of 14 at 3.0 eV. It is already over 1 at 0.3 eV, the lowest energy that is looked at, so no onset is given. A clear window, in which it stays under 1 just above the plasmon, is looked for only where the plasmon lies under 5 eV.", "At 633 nm, depending on the polarisation, it reflects 33% across c and 39% along c, a contrast of 7 points by the unrounded values.", "Between 0.5 and 5 eV, a small sphere of it in water absorbs with its most prominent peak at 1.81 eV, where its cross-section for each volume is 24 μm² per μm³ and ε is −2.9 + 6.9i for the polarisation that absorbs most. By 5 eV that cross-section has risen further, to 55. The sphere's plasmon needs ε₁ near −3.5 and a small ε₂.", "From 5.56 eV to 6.06 eV, ε₁ is negative for one polarisation and positive for another, and that is the widest of several such stretches. But to count as hyperbolic it has to be larger in size than ε₂ in both, and no such range is 0.05 eV wide. Within that stretch it comes nearest at 5.84 eV, where ε is 1.0 + 7.1i across c and −3.2 + 9.1i along c."]}, "run_times": {"this_property": ["r²SCAN single point with independent-particle optics (5 atoms, 800 k-points, 400-point k-mesh for the optics, 73 bands, k·p interpolation between the k-points): 46 s on 4 vCPUs (AMD EPYC)."]}}